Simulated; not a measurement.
{"formula": "SrCl2", "space_group": "Fm-3m", "property": "the elastic constants, and the bulk, shear and Young's moduli", "method": {"name": "small strains, starting from the crystal as relaxed in r²SCAN+rVV10", "program": "our DFT code", "run_in": "r²SCAN+rVV10", "as_run": ["Our DFT code strained the relaxed crystal, in r²SCAN+rVV10."], "in_general": "The cell is strained slightly along each independent direction, its atoms are relaxed, and the elastic constants are read from the stresses, in the ground state's own method and magnetic order. The moduli are Hill's means for a dense polycrystal at 0 K. They say how a perfect crystal gives at first, and nothing of when it yields or breaks. Our DFT code, VASP or ABINIT gives the forces and stresses, and our own scripts fit the constants to them. Outside our DFT code they also relax the atoms, and they correct VASP's stress for its cutoff."}, "notes": ["Our DFT code strained the relaxed crystal, in r²SCAN+rVV10."], "structure": {"cell": {"a": 6.95}, "sites": [["Sr", "4a", 0, 0, 0], ["Cl", "8c", 0.25, 0.25, 0.25]], "relaxed_in": "r²SCAN+rVV10", "starting_structure": "a measured one from the Crystallography Open Database"}, "values": {"bulk_modulus_in_GPa": 40, "shear_modulus_in_GPa": 16, "Young's_modulus_in_GPa": 42}, "notes_on_the_results": {"notes": ["Elastic constants in GPa (atoms relaxed under strains of about 1%): C₁₁ = 77.4, C₁₂ = 21.1, C₄₄ = 10.4.", "A polycrystal, by Hill's mean: bulk modulus 39.9 GPa, shear modulus 15.7 GPa, Young's modulus 41.7 GPa, Poisson's ratio 0.33."]}, "run_times": {"this_calculation": ["Our DFT code, r²SCAN+rVV10 relaxation in a fixed cell for the elastic constants, 2 runs (3 atoms, 6×6×6 k-mesh, 3 steps): 8 to 26 s each on 4 vCPUs (Intel Xeon)."]}}